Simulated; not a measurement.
{"material": "amorphous As₃₃Ga₁₂Se₅₅", "nominal_atomic_percent": {"As": 33.0, "Ga": 12.0, "Se": 55.0}, "how_its_cells_were_made": "A learned potential (a NEP) cooled 6 melts of about 100 atoms (starting temperature 1200 K) at 0.7 K/ps, under 0.3 GPa, and another, PET-MAD, annealed them. VASP, in r²SCAN+rVV10 without spin, then relaxed each glass's atoms and volume at 0 K. The melts were cooled under a load, which was chosen to bring six trial glasses near their measured densities. So fast a quench leaves more disorder than a real glass has, and the composition may really crystallise or unmix.", "cell": "Number 1 of 6. One cell's values scatter about the glass's.", "atoms_in_the_cell": {"As": 32, "Ga": 12, "Se": 54}, "structure": {"method": "A learned potential's quench, last relaxed in r²SCAN+rVV10 by our DFT code.", "cubic_cell_side_angstrom": 13.935, "positions_angstrom": {"As": [[1.36, 12.54, 10.6], [12.86, 8.57, 2.63], [3.94, 3.53, 10.72], [0.35, 8.32, 7.94], [13.51, 8.59, 11.69], [7.74, 13.6, 6.8], [5.45, 12.65, 4.3], [5.46, 5.82, 13.32], [3.0, 12.62, 8.74], [12.49, 2.04, 0.06], [8.47, 5.58, 5.53], [3.32, 7.01, 9.42], [2.09, 6.66, 7.28], [8.32, 3.83, 3.72], [4.97, 13.73, 10.0], [7.34, 7.2, 10.19], [2.61, 13.56, 2.12], [6.41, 9.3, 12.88], [6.7, 2.51, 5.07], [1.67, 1.83, 2.83], [11.68, 5.64, 0.67], [13.38, 12.43, 8.86], [3.23, 3.9, 5.46], [12.61, 10.86, 11.97], [8.76, 12.1, 10.74], [10.48, 3.47, 0.5], [4.57, 8.89, 8.2], [10.44, 5.1, 10.42], [9.94, 7.97, 3.38], [5.8, 9.29, 1.36], [9.19, 0.95, 12.64], [1.43, 4.53, 0.2]], "Ga": [[13.08, 4.76, 8.16], [8.31, 9.6, 8.21], [10.74, 11.22, 1.43], [5.96, 13.22, 13.77], [11.63, 4.24, 4.53], [1.1, 13.21, 5.7], [2.86, 7.97, 13.37], [0.57, 1.67, 9.05], [5.17, 2.84, 0.59], [12.99, 13.34, 2.45], [8.22, 10.83, 4.73], [0.56, 5.72, 4.24]], "Se": [[4.22, 0.05, 12.26], [3.41, 8.35, 6.16], [0.08, 8.06, 4.57], [9.42, 3.78, 12.29], [1.23, 9.31, 10.05], [7.72, 7.44, 4.15], [2.24, 0.61, 7.46], [5.88, 10.36, 4.88], [8.02, 2.03, 7.02], [11.11, 3.5, 8.77], [4.89, 5.2, 9.21], [6.44, 1.04, 1.4], [11.67, 10.96, 9.66], [12.4, 0.62, 8.5], [3.59, 1.85, 4.22], [0.75, 9.1, 13.74], [10.73, 13.56, 1.81], [12.99, 4.65, 2.52], [9.76, 10.19, 6.41], [2.61, 12.12, 4.13], [6.99, 11.32, 9.35], [7.56, 7.1, 12.92], [11.55, 0.76, 12.15], [5.34, 13.63, 6.57], [13.66, 4.02, 5.82], [4.34, 9.06, 11.79], [0.73, 12.8, 0.89], [13.92, 11.39, 6.81], [8.5, 0.55, 10.36], [13.59, 0.71, 4.38], [8.23, 5.06, 9.51], [2.32, 5.8, 12.32], [8.06, 13.27, 4.36], [9.61, 6.31, 1.7], [2.77, 2.44, 0.29], [8.81, 10.07, 2.4], [8.18, 12.4, 13.17], [10.22, 2.44, 4.13], [5.9, 3.63, 12.25], [1.04, 0.84, 11.23], [13.66, 3.68, 12.62], [2.79, 5.37, 3.62], [3.79, 8.05, 1.61], [5.57, 4.54, 5.66], [5.85, 4.92, 1.55], [12.45, 6.99, 8.63], [12.36, 10.75, 3.24], [4.93, 2.04, 9.12], [1.14, 3.95, 9.12], [4.87, 11.51, 1.22], [6.67, 7.84, 7.6], [10.76, 6.25, 5.48], [10.87, 9.91, 13.34], [9.4, 8.46, 10.07]]}}, "density": {"method": "The volume that VASP's r²SCAN+rVV10 gave after the learned potential's quench.", "known_error": "It was about 4% under the measured density in 32 chalcogenide glasses and films.", "g_per_cm3": 4.6}, "thermal_conductivity": {"method": "Calculated by the harmonic theory of Allen and Feldman, in r²SCAN+rVV10 without spin, by our plane-wave PAW DFT code. That relaxed the cell's atoms again at its volume, to 0.003 eV/Å, and found its force constants by perturbation theory, at 420 eV and Γ. They were interpolated to 4×4×4 wavevectors. The long-ranged forces of the Born charges are left out in this cell, where the filled and empty levels at that k-point, which may be a defect's, lie within 0.5 eV, and the levels there are smeared by 0.05 eV. A mode's diffusivity sums its couplings to the others by the heat flux, and we gave that sum's delta function a Gaussian's standard deviation of 0.41 meV, which is four spacings of the lower half of the modes. The modes have Bose–Einstein statistics, and the structure is frozen at every temperature. Anharmonicity, the long free paths of sound waves, any electrons' heat and a film's interfaces are left out.", "known_error": "It usually reads low, and it failed its check on changes. For about 35 chalcogenide glasses and films at room temperature, it gave a median of about 0.75 of the measured value, and 0.6 to 1.15 for eight in ten. Most bulk selenides read about 0.7, as did Ge₂Sb₂Te₅, the best-measured film, while one laboratory's films and two Te-rich glasses mostly read high. It followed the changes among bulk Ge–Ga–Se glasses, but among like tellurides it did worse than assuming none. Other temperatures are unchecked, and many such glasses soften or crystallise below 600 K.", "cautions": ["Some of these results are doubtful; see the notes after them."], "at_300_k_w_per_m_k": 0.18, "along_x_y_and_z_at_300_k_w_per_m_k": [0.176, 0.205, 0.159], "by_temperature_w_per_m_k": {"100 K": 0.161, "150 K": 0.172, "200 K": 0.176, "250 K": 0.179, "300 K": 0.18, "400 K": 0.181, "500 K": 0.182, "600 K": 0.182}, "notes_on_the_results": {"cautions": ["In this cell, some interpolated modes away from Γ are imaginary, and are left out."]}}, "run_times": ["r²SCAN+rVV10 relaxation, perturbation theory and Allen–Feldman sums in our DFT code (98 atoms): 3,040 s on 16 vCPUs (AMD EPYC)."]}